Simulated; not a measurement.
{"formula": "AcZn2VN4", "space_group": "I-42m", "property": "refractive index and optical absorption", "method": {"name": "r²SCAN by independent particles, moved to HSE06's gap, without excitons, local fields, phonons or spin–orbit coupling", "program": "dft", "known_error": "In our tests on 54 crystals with direct gaps over 1.2 eV, it missed the refractive index measured below the gap by 3% on average, while Abbe numbers were about a quarter too high, and absorption near the edge was often only half the measured."}, "notes": ["The onsets share the error of HSE06's gap. In our tests on 150 semiconductors to which it gave 1 to 4 eV, HSE06 missed the measured gap by 0.3 eV on average, and was up to about 1 eV too narrow in ionic ones.", "Coordinates of k are in the reciprocal axes of the conventional cell.", "The remaining notes are on the crystal's structure and ground state.", "The gap in r²SCAN is typically 20 to 30% too narrow, by our tests."], "values": {"refractive_index_at_long_wavelengths": 2.7, "electronic_permittivity": 7.31, "refractive_index_at_589_nm": 2.91, "refractive_index_at_589_nm_by_polarisation": {"across c": 2.91, "along c": 2.9}, "birefringence_at_long_wavelengths": 0.048, "birefringence_at_589_nm": 0.009, "abbe_number": null, "onset_of_direct_absorption_at_1_per_μm_eV": 2.74, "onset_above_band_gap_eV": 0.36, "onset_of_direct_absorption_at_10_per_μm_eV": 3.1, "direct_absorption_at_589_nm_per_μm": 0, "efficiency_of_an_ideal_solar_cell_0.5_μm_thick_by_direct_absorption_percent": 6.9}, "structure": {"cell": {"a": 5.37, "c": 7.349}, "sites": [["Zn", "4d", 0, 0.5, 0.25], ["Ac", "2a", 0, 0, 0], ["V", "2b", 0, 0, 0.5], ["N", "8i", 0.1922, 0.1922, 0.3526]], "relaxed_in": "r²SCAN", "starting_structure": "a calculated one from the Alexandria database"}, "ground_state": {"method": "r²SCAN", "program": "dft", "energy_above_hull_meV_per_atom": 0, "magnetic_order": "none"}, "notes_on_the_results": {"notes": ["Every transition is moved up by 0.93 eV, which makes the least direct gap 2.74 eV, as in HSE06. The band gap in HSE06 is 2.38 eV, and without phonons nothing is absorbed between the two.", "The transition across r²SCAN's least direct gap, at a point near k = (0.08, 0.07, 1), is weak: its Kane energy 2|p|²/m is 0.74 eV, as a mean over polarisations (0.05 across c and 2.1 along c). The first transition at that point whose mean Kane energy is 1 eV or more lies 1.88 eV higher.", "Some polarisation reaches 1 per μm at 2.74 eV, and at 2.83 eV all of them do, a spread of 0.10 eV. By axis, it is first reached at 2.83 eV across c and 2.74 eV along c.", "Up to 10 eV, the mean ε₂, smoothed by 0.1 eV, has peaks of 5.7 at 3.5 eV, 11 at 5.3 eV and 12 at 6.3 eV.", "The mean index rises by 0.2278 from 656 to 486 nm, for an Abbe number of 8.4, which doesn't count, since the crystal absorbs at or near those wavelengths.", "Sunlight (AM1.5G) offers 7.8 mA/cm² above the band gap of 2.38 eV, of which a film 500 nm thick on a mirror, with no reflection at its front, absorbs 3.6 by direct transitions. With only the radiative loss of a perfect absorber with that gap, a film's efficiency would be 6.9%. With so indirect a gap a real film also absorbs with a phonon's help, as silicon does, and could be far more efficient."]}, "run_times": {"this_property": ["HSE06 single point with band energies (8 atoms, 5×5×5 k-mesh, bands at 7 k-points): 25 s on 16 vCPUs (Intel Xeon).", "r²SCAN single point with independent-particle optics, 2 runs (8 atoms, 144 k-points): 12 s (1 k-point for the optics, 29 empty bands) and 4.6 min (41 empty bands, k·p interpolation between the k-points) on 4 vCPUs (Intel Xeon).", "Together these used 26 vCPU-minutes."]}}